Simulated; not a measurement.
{"series": "ZrO2 with 2n Al on cation sites and n anion vacancies, in a cell of 32 formula units, as a (111) film at 0% strain", "what_changes": "the number n", "about": "These values are gathered from the members' own records, and the series may have further members that aren't given here. A pair of members is compared in the methods that have both. The methods disagree on it if two put it in opposite orders, each by more than any stated margin, and it's otherwise too close to tell if one is within that margin. Signs are counted likewise. A percentage is null where the mean size is within the margin. Agreement between methods doesn't show that they're right.", "quantities": [{"quantity": "the monoclinic (P2₁/c) phase's energy over that of the polar phase in the film's named orientation, in meV per formula unit", "methods_and_checks": ["DFT, from structures that the learned potential PET-MAD proposed. Each semilocal functional has its own relaxations, and any other method is a single point on those of r²SCAN+rVV10. A film is a bulk cell, strained from its own composition's stress-free polar phase. This phase takes its lowest orientation on that plane in r²SCAN+rVV10, while the polar one that it's set against isn't turned. The other methods mostly keep that orientation, which needn't be their lowest. The nearest checks against measurements follow, for r²SCAN+rVV10. The tetragonal phase's energy over the monoclinic's at 0 K, against the heats of that change in hot HfO2 and ZrO2: 28% too high on 2 values (mark 30%); the change is 98% off. This missed our marks. Whether the dopants with which one lab found a high remanent polarisation (Y, La, Sr, Ba, Nd, Sm and Er) favour polar over monoclinic HfO2, at 6.25%, more than those with a low one (Al, Ga, In, Mg, Co and Ni): 42 of 42 pairs go the right way. This met our marks. The order within either group wasn't tested. Which way HfO2's phases move with more Y, Sr, Ba, Mg or Ce, against experiment: 5 of 6 go the right way. This met our marks. The wrong one is Mg's."], "members": [{"member": "n = 0 (Zr32O64)", "note": "Its own record lists a doubt. The cell that is listed as the monoclinic phase is strongly distorted, and lies 37% of the way to the tetragonal phase.", "r²SCAN": 27.6, "PBEsol": 36.7, "LDA": 58.0, "HSE06": 16.1}, {"member": "n = 1 (Zr30Al2O63)", "r²SCAN+rVV10": 64.3, "r²SCAN": 65.3, "PBEsol": 57.7, "LDA": 62.6, "HSE06": 70.5}, {"member": "n = 2 (Zr28Al4O62)", "note": "Its own record lists a doubt. The cell that is listed as the polar phase is strongly distorted, and lies 32% of the way to the tetragonal phase.", "r²SCAN": 50.1, "PBEsol": 40.3, "LDA": 40.8, "HSE06": 59.0}]}, {"quantity": "the tetragonal (P4₂/nmc) phase's energy over that of the polar phase in the film's named orientation, in meV per formula unit", "methods_and_checks": ["DFT, from structures that the learned potential PET-MAD proposed. Each semilocal functional has its own relaxations, and any other method is a single point on those of r²SCAN+rVV10. A film is a bulk cell, strained from its own composition's stress-free polar phase. This phase takes its lowest orientation on that plane in r²SCAN+rVV10, while the polar one that it's set against isn't turned. The other methods mostly keep that orientation, which needn't be their lowest. The nearest checks against measurements follow, for r²SCAN+rVV10. The tetragonal phase's energy over the monoclinic's at 0 K, against the heats of that change in hot HfO2 and ZrO2: 28% too high on 2 values (mark 30%); the change is 98% off. This missed our marks. Whether the dopants with which one lab found a high remanent polarisation (Y, La, Sr, Ba, Nd, Sm and Er) favour polar over monoclinic HfO2, at 6.25%, more than those with a low one (Al, Ga, In, Mg, Co and Ni): 42 of 42 pairs go the right way. This met our marks. The order within either group wasn't tested. Which way HfO2's phases move with more Y, Sr, Ba, Mg or Ce, against experiment: 5 of 6 go the right way. This met our marks. The wrong one is Mg's."], "members": [{"member": "n = 0 (Zr32O64)", "r²SCAN+rVV10": 27.8, "r²SCAN": 31.0, "PBEsol": 27.1, "LDA": 12.6, "HSE06": 32.5}, {"member": "n = 1 (Zr30Al2O63)", "r²SCAN": 3.2, "PBEsol": 2.6, "LDA": -9.7, "HSE06": 6.1}, {"member": "n = 2 (Zr28Al4O62)", "note": "Its own record lists a doubt. The cell that is listed as the polar phase is strongly distorted, and lies 32% of the way to the tetragonal phase. The cell that is listed as tetragonal is so only on average. It has distorted with the cell's own period, and only 38% of the Hf and Zr that could have eight bonds keep them. An undistorted tetragonal phase would lie higher.", "r²SCAN": -28.0, "PBEsol": -28.4, "LDA": -38.3, "HSE06": -25.6}]}, {"quantity": "the best-oriented polar phase's energy over that of the polar phase in the film's named orientation, in meV per formula unit", "methods_and_checks": ["DFT, from structures that the learned potential PET-MAD proposed. Each semilocal functional has its own relaxations, and any other method is a single point on those of r²SCAN+rVV10. A film is a bulk cell, strained from its own composition's stress-free polar phase. This phase takes its lowest orientation on that plane in r²SCAN+rVV10, while the polar one that it's set against isn't turned. The other methods mostly keep that orientation, which needn't be their lowest. The nearest checks against measurements follow, for r²SCAN+rVV10. The tetragonal phase's energy over the monoclinic's at 0 K, against the heats of that change in hot HfO2 and ZrO2: 28% too high on 2 values (mark 30%); the change is 98% off. This missed our marks. Whether the dopants with which one lab found a high remanent polarisation (Y, La, Sr, Ba, Nd, Sm and Er) favour polar over monoclinic HfO2, at 6.25%, more than those with a low one (Al, Ga, In, Mg, Co and Ni): 42 of 42 pairs go the right way. This met our marks. The order within either group wasn't tested. Which way HfO2's phases move with more Y, Sr, Ba, Mg or Ce, against experiment: 5 of 6 go the right way. This met our marks. The wrong one is Mg's."], "members": [{"member": "n = 0 (Zr32O64)", "r²SCAN+rVV10": 0.0, "r²SCAN": 0.0, "PBEsol": 0.0, "LDA": 0.0, "HSE06": 0.0}, {"member": "n = 1 (Zr30Al2O63)", "r²SCAN+rVV10": 0.0, "r²SCAN": 0.0, "PBEsol": 0.0, "LDA": 0.0, "HSE06": 0.0}, {"member": "n = 2 (Zr28Al4O62)", "note": "Its own record lists a doubt. The cell that is listed as the polar phase is strongly distorted, and lies 32% of the way to the tetragonal phase. The cell that is listed as the best-oriented polar phase is strongly distorted, and lies 32% of the way to the tetragonal phase.", "r²SCAN+rVV10": 0.0, "r²SCAN": 0.0, "PBEsol": 0.0, "LDA": 0.0, "HSE06": 0.0}], "agreement": {"margin": 2.0, "all methods": {"on_each_member's_sign": {"agree": 0, "disagree": 0, "too_close_to_tell": 3}, "on_each_pair's_order": {"agree": 0, "disagree": 0, "too_close_to_tell": 3}}, "r²SCAN against r²SCAN+rVV10": {"on_each_member's_sign": {"agree": 0, "disagree": 0, "too_close_to_tell": 3}, "on_each_pair's_order": {"agree": 0, "disagree": 0, "too_close_to_tell": 3}, "mean_difference": 0.0, "mean_absolute_difference_as_percent_of_the_mean_size": null, "mean_absolute_difference_in_changes_between_members_as_percent_of_their_mean_size": null}, "PBEsol against r²SCAN+rVV10": {"on_each_member's_sign": {"agree": 0, "disagree": 0, "too_close_to_tell": 3}, "on_each_pair's_order": {"agree": 0, "disagree": 0, "too_close_to_tell": 3}, "mean_difference": 0.0, "mean_absolute_difference_as_percent_of_the_mean_size": null, "mean_absolute_difference_in_changes_between_members_as_percent_of_their_mean_size": null}, "LDA against r²SCAN+rVV10": {"on_each_member's_sign": {"agree": 0, "disagree": 0, "too_close_to_tell": 3}, "on_each_pair's_order": {"agree": 0, "disagree": 0, "too_close_to_tell": 3}, "mean_difference": 0.0, "mean_absolute_difference_as_percent_of_the_mean_size": null, "mean_absolute_difference_in_changes_between_members_as_percent_of_their_mean_size": null}, "HSE06 against r²SCAN+rVV10": {"on_each_member's_sign": {"agree": 0, "disagree": 0, "too_close_to_tell": 3}, "on_each_pair's_order": {"agree": 0, "disagree": 0, "too_close_to_tell": 3}, "mean_difference": 0.0, "mean_absolute_difference_as_percent_of_the_mean_size": null, "mean_absolute_difference_in_changes_between_members_as_percent_of_their_mean_size": null}}}, {"quantity": "the polar phase's gap, in eV", "methods_and_checks": ["DFT, from structures that the learned potential PET-MAD proposed. Each semilocal functional has its own relaxations, and any other method is a single point on those of r²SCAN+rVV10. A film is a bulk cell, strained from its own composition's stress-free polar phase. The gap counts a defect's level. The nearest checks against measurements follow. The HSE06 gap, against a film of Hf0.5Zr0.5O2: 6% too high on 1 value (mark 10%). This met our marks."], "members": [{"member": "n = 0 (Zr32O64)", "r²SCAN+rVV10": 4.4, "r²SCAN": 4.4, "PBEsol": 3.87, "LDA": 3.9, "HSE06": 5.52}, {"member": "n = 1 (Zr30Al2O63)", "r²SCAN+rVV10": 4.04, "r²SCAN": 4.06, "PBEsol": 3.59, "LDA": 3.6, "HSE06": 5.16}, {"member": "n = 2 (Zr28Al4O62)", "note": "Its own record lists a doubt. The cell that is listed as the polar phase is strongly distorted, and lies 32% of the way to the tetragonal phase.", "r²SCAN+rVV10": 4.22, "r²SCAN": 4.26, "PBEsol": 3.74, "LDA": 3.75, "HSE06": 5.35}], "agreement": {"margin": 0.03, "all methods": {"on_each_member's_sign": {"agree": 3, "disagree": 0}, "on_each_pair's_order": {"agree": 3, "disagree": 0}}, "r²SCAN against r²SCAN+rVV10": {"on_each_member's_sign": {"agree": 3, "disagree": 0}, "on_each_pair's_order": {"agree": 3, "disagree": 0}, "mean_difference": 0.02, "mean_absolute_difference_in_changes_between_members_as_percent_of_their_mean_size": 11.1}, "PBEsol against r²SCAN+rVV10": {"on_each_member's_sign": {"agree": 3, "disagree": 0}, "on_each_pair's_order": {"agree": 3, "disagree": 0}, "mean_difference": -0.487, "mean_absolute_difference_as_percent_of_the_mean_size": 11.5, "mean_absolute_difference_in_changes_between_members_as_percent_of_their_mean_size": 22.2}, "LDA against r²SCAN+rVV10": {"on_each_member's_sign": {"agree": 3, "disagree": 0}, "on_each_pair's_order": {"agree": 3, "disagree": 0}, "mean_difference": -0.47, "mean_absolute_difference_as_percent_of_the_mean_size": 11.1, "mean_absolute_difference_in_changes_between_members_as_percent_of_their_mean_size": 16.7}, "HSE06 against r²SCAN+rVV10": {"on_each_member's_sign": {"agree": 3, "disagree": 0}, "on_each_pair's_order": {"agree": 3, "disagree": 0}, "mean_difference": 1.12, "mean_absolute_difference_as_percent_of_the_mean_size": 26.6, "mean_absolute_difference_in_changes_between_members_as_percent_of_their_mean_size": 2.8}}}, {"quantity": "the barrier to uniform reversal across the cation planes, in meV per formula unit", "methods_and_checks": ["DFT, from structures that the learned potential PET-MAD proposed. Each semilocal functional has its own relaxations, and any other method is a single point on those of r²SCAN+rVV10. A film is a bulk cell, strained from its own composition's stress-free polar phase. A barrier is its top over the starting state, so it leaves out the larger climb from any lower structure on the way. Barriers have no measured values. The nearest checks against measurements follow, for r²SCAN+rVV10. The steepest slope of a uniform reversal's energy against its polarisation, on the route where it's least, against the coercive fields along c of (111) HfO2 films with Ce, Y or Zr: 7.7 times as large on 5 values (mark 50%). This missed our marks. Films switch by nuclei and moving walls."], "members": [{"member": "n = 0 (Zr32O64)", "r²SCAN+rVV10": 133.0, "r²SCAN": 145.4, "PBEsol": 138.3, "LDA": 137.2, "HSE06": 166.5}, {"member": "n = 1 (Zr30Al2O63)", "r²SCAN+rVV10": 131.0, "r²SCAN": 143.6, "PBEsol": 130.4, "LDA": 127.6, "HSE06": 161.9}, {"member": "n = 2 (Zr28Al4O62)", "note": "No value, as the reversed state relaxed to a structure nearer to the tetragonal phase."}], "agreement": {"margin": 2.0, "all methods": {"on_each_member's_sign": {"agree": 2, "disagree": 0}, "on_each_pair's_order": {"agree": 0, "disagree": 0, "too_close_to_tell": 1}}, "r²SCAN against r²SCAN+rVV10": {"on_each_member's_sign": {"agree": 2, "disagree": 0}, "on_each_pair's_order": {"agree": 0, "disagree": 0, "too_close_to_tell": 1}, "mean_difference": 12.5, "mean_absolute_difference_as_percent_of_the_mean_size": 9.5, "mean_absolute_difference_in_changes_between_members_as_percent_of_their_mean_size": null}, "PBEsol against r²SCAN+rVV10": {"on_each_member's_sign": {"agree": 2, "disagree": 0}, "on_each_pair's_order": {"agree": 0, "disagree": 0, "too_close_to_tell": 1}, "mean_difference": 2.35, "mean_absolute_difference_as_percent_of_the_mean_size": 2.2, "mean_absolute_difference_in_changes_between_members_as_percent_of_their_mean_size": null}, "LDA against r²SCAN+rVV10": {"on_each_member's_sign": {"agree": 2, "disagree": 0}, "on_each_pair's_order": {"agree": 0, "disagree": 0, "too_close_to_tell": 1}, "mean_difference": 0.4, "mean_absolute_difference_as_percent_of_the_mean_size": 2.9, "mean_absolute_difference_in_changes_between_members_as_percent_of_their_mean_size": null}, "HSE06 against r²SCAN+rVV10": {"on_each_member's_sign": {"agree": 2, "disagree": 0}, "on_each_pair's_order": {"agree": 0, "disagree": 0, "too_close_to_tell": 1}, "mean_difference": 32.2, "mean_absolute_difference_as_percent_of_the_mean_size": 24.4, "mean_absolute_difference_in_changes_between_members_as_percent_of_their_mean_size": null}}}, {"quantity": "the barrier on the lowest free path found, in meV per formula unit", "methods_and_checks": ["DFT, from structures that the learned potential PET-MAD proposed. Each semilocal functional has its own relaxations, and any other method is a single point on those of r²SCAN+rVV10. A film is a bulk cell, strained from its own composition's stress-free polar phase. A barrier is its top over the starting state, so it leaves out the larger climb from any lower structure on the way. On a free path the rows of atoms needn't reverse in step, so its barrier depends on the cell's size. The main method is r²SCAN+rVV10. The other methods have only the saddle that is highest in the main one. Barriers have no measured values. The nearest checks against measurements follow, for r²SCAN+rVV10. The steepest slope of a uniform reversal's energy against its polarisation, on the route where it's least, against the coercive fields along c of (111) HfO2 films with Ce, Y or Zr: 7.7 times as large on 5 values (mark 50%). This missed our marks. Films switch by nuclei and moving walls."], "members": [{"member": "n = 0 (Zr32O64)", "r²SCAN+rVV10": 42.4, "r²SCAN": 41.0, "PBEsol": 41.7, "LDA": 39.4, "HSE06": 40.9}, {"member": "n = 1 (Zr30Al2O63)", "note": "Not every route had a reversed state to search towards.", "r²SCAN+rVV10": 23.1, "r²SCAN": 21.3, "PBEsol": 23.9, "LDA": 25.5, "HSE06": 21.3}, {"member": "n = 2 (Zr28Al4O62)", "note": "No value, for a reason that its own record gives."}], "agreement": {"margin": 2.0, "all methods": {"on_each_member's_sign": {"agree": 2, "disagree": 0}, "on_each_pair's_order": {"agree": 1, "disagree": 0}}, "r²SCAN against r²SCAN+rVV10": {"on_each_member's_sign": {"agree": 2, "disagree": 0}, "on_each_pair's_order": {"agree": 1, "disagree": 0}, "mean_difference": -1.6, "mean_absolute_difference_as_percent_of_the_mean_size": 4.9, "mean_absolute_difference_in_changes_between_members_as_percent_of_their_mean_size": 2.1}, "PBEsol against r²SCAN+rVV10": {"on_each_member's_sign": {"agree": 2, "disagree": 0}, "on_each_pair's_order": {"agree": 1, "disagree": 0}, "mean_difference": 0.05, "mean_absolute_difference_as_percent_of_the_mean_size": 2.3, "mean_absolute_difference_in_changes_between_members_as_percent_of_their_mean_size": 7.8}, "LDA against r²SCAN+rVV10": {"on_each_member's_sign": {"agree": 2, "disagree": 0}, "on_each_pair's_order": {"agree": 1, "disagree": 0}, "mean_difference": -0.3, "mean_absolute_difference_as_percent_of_the_mean_size": 8.2, "mean_absolute_difference_in_changes_between_members_as_percent_of_their_mean_size": 28.0}, "HSE06 against r²SCAN+rVV10": {"on_each_member's_sign": {"agree": 2, "disagree": 0}, "on_each_pair's_order": {"agree": 1, "disagree": 0}, "mean_difference": -1.65, "mean_absolute_difference_as_percent_of_the_mean_size": 5.0, "mean_absolute_difference_in_changes_between_members_as_percent_of_their_mean_size": 1.6}}}, {"quantity": "the polarisation that reverses across the cation planes, in μC/cm²", "methods_and_checks": ["DFT, from structures that the learned potential PET-MAD proposed. Each semilocal functional has its own relaxations, and any other method is a single point on those of r²SCAN+rVV10. A film is a bulk cell, strained from its own composition's stress-free polar phase. The nearest checks against measurements follow, for r²SCAN+rVV10. The polarisation by the tetragonal route, against spontaneous ones inferred from Y-doped HfO2 films: 12% off on 3 values (mark 20%). This met our marks. That polarisation, against √3 times the remanent one of (111) HfO2 films with Ce, Y or Zr: 2.1 times as large on 5 values (mark 20%); the changes are 46% off; 2 of 2 go the right way. This missed our marks. A remanent value counts only the part of a film that is polar and switches."], "members": [{"member": "n = 0 (Zr32O64)", "r²SCAN+rVV10": 66.4, "r²SCAN": 67.8, "PBEsol": 66.2, "LDA": 66.1}, {"member": "n = 1 (Zr30Al2O63)", "r²SCAN+rVV10": 73.7, "r²SCAN": 75.1, "PBEsol": 72.1, "LDA": 71.9}, {"member": "n = 2 (Zr28Al4O62)", "note": "No value, as the reversed state relaxed to a structure nearer to the tetragonal phase."}], "agreement": {"margin": 0.3, "all methods": {"on_each_member's_sign": {"agree": 2, "disagree": 0}, "on_each_pair's_order": {"agree": 1, "disagree": 0}}, "r²SCAN against r²SCAN+rVV10": {"on_each_member's_sign": {"agree": 2, "disagree": 0}, "on_each_pair's_order": {"agree": 1, "disagree": 0}, "mean_difference": 1.4, "mean_absolute_difference_as_percent_of_the_mean_size": 2.0, "mean_absolute_difference_in_changes_between_members_as_percent_of_their_mean_size": 0.0}, "PBEsol against r²SCAN+rVV10": {"on_each_member's_sign": {"agree": 2, "disagree": 0}, "on_each_pair's_order": {"agree": 1, "disagree": 0}, "mean_difference": -0.9, "mean_absolute_difference_as_percent_of_the_mean_size": 1.3, "mean_absolute_difference_in_changes_between_members_as_percent_of_their_mean_size": 19.2}, "LDA against r²SCAN+rVV10": {"on_each_member's_sign": {"agree": 2, "disagree": 0}, "on_each_pair's_order": {"agree": 1, "disagree": 0}, "mean_difference": -1.05, "mean_absolute_difference_as_percent_of_the_mean_size": 1.5, "mean_absolute_difference_in_changes_between_members_as_percent_of_their_mean_size": 20.5}}}]}